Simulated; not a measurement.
{"formula": "CaMgSi", "space_group": "Pnma", "property": "relaxed structure and ground state", "method": {"name": "LAK", "program": "VASP 6.6.1", "in_general": "The crystal is relaxed with density functional theory in VASP, a plane-wave PAW code, using LAK, a meta-GGA functional, with spin. DFT starts from a learned potential's guess (PET-MAD or PET-OMat) where that lies near the starting structure, and from the starting structure too where the guess goes far. A few collinear magnetic orders are tried wherever a moment survives, and the relaxation keeps the starting symmetry unless such an order lowers it. All this is at 0 K, for perfectly ordered crystals, without zero-point energy, spin–orbit coupling, a Hubbard U or long-range dispersion forces. VASP gives the energies, forces and stresses, and our own optimiser moves the atoms and the cell, with the stress corrected for the finite cutoff."}, "values": {"volume_Å3_per_atom": 22.56, "density_g_per_cm3": 2.27, "formation_energy_eV_per_atom": -0.436, "band_gap_eV": 0.27, "least_direct_gap_eV": 0.28, "magnetic_order": "none"}, "structure": {"cell": {"a": 7.446, "b": 4.419, "c": 8.227}, "sites": [["Ca", "4c", 0.0183, 0.25, 0.1825], ["Mg", "4c", 0.1434, 0.25, 0.5642], ["Si", "4c", 0.2713, 0.25, 0.8865]], "relaxed_in": "LAK", "starting_structure": "a measured one from the Crystallography Open Database", "before_relaxation": {"space_group": "Pnma", "cell": {"a": 7.475, "b": 4.427, "c": 8.315}, "sites": [["Ca", "4c", 0.0194, 0.25, 0.1808], ["Mg", "4c", 0.1442, 0.25, 0.5638], ["Si", "4c", 0.2707, 0.25, 0.8856]]}}, "measured": ["Measured at an unlisted temperature: a = 7.475 Å, b = 4.427 Å and c = 8.315 Å (Whalen et al., Chemistry of Materials, 2010; COD 4000954). The relaxed volume is 1.6% smaller. In the measured cell, the relaxed fractional coordinates put every atom within 0.02 Å of its measured place."], "notes_on_the_results": {"notes": ["Relaxed CaMgSi: space group Pnma, 12 atoms in the primitive cell, 22.56 Å³ per atom, 2.27 g/cm³", "Neighbours: Ca has 5 Si (1 at 3.08, 2 at 3.14 and 2 at 3.19 Å), 6 Mg at 3.27 to 3.49 Å and 2 Ca at 3.74 Å. Mg has 4 Si (2 at 2.72, 1 at 2.80 and 1 at 2.82 Å), 2 Mg at 3.25 Å and 6 Ca at 3.27 to 3.49 Å. Si has 4 Mg (2 at 2.72, 1 at 2.80 and 1 at 2.82 Å) and 5 Ca (1 at 3.08, 2 at 3.14 and 2 at 3.19 Å).", "Formation energy: −0.436 eV per atom, from fcc Ca (space group Fm-3m), hcp Mg (space group P6_3/mmc) and Si (space group Fd-3m).", "Magnetism: no moments survive from a start with parallel spins.", "Band gap (LAK): 0.27 eV, indirect, from Γ to the zone-boundary point k = (0, 0.5, 0.5). The least direct gap is 0.28 eV, at Γ. Here k is in the reciprocal axes of the conventional cell."]}, "run_times": {"this_calculation": ["VASP, LAK single point, 2 runs (12 atoms): 2.2 min (24 k-points, spin-polarised, light settings) and 2.6 min (72 k-points) on 4 vCPUs (Intel Xeon).", "The learned potential PET-OMat, finite-difference Hessian to precondition DFT's relaxation (12 atoms): 13 s on 4 vCPUs (AMD EPYC).", "VASP, LAK relaxation (12 atoms, 54 k-points, 4 steps): 3.7 min on 16 vCPUs (AMD EPYC).", "VASP, LAK single point with band energies (12 atoms, 72 k-points, bands at 152 k-points): 7.8 min on 16 vCPUs (AMD EPYC).", "Together these used 3.4 vCPU-hours."]}}